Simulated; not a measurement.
{"formula": "RaGdFe2O5", "space_group": "P4/mmm", "property": "refractive index and optical absorption", "method": {"name": "r²SCAN+U by independent particles, moved to HSE06's gap, without excitons, local fields, phonons or spin–orbit coupling", "program": "dft", "known_error": "We have no test on magnets, and in our tests on 54 other crystals with direct gaps over 1.2 eV, it missed the refractive index measured below the gap by 3% on average."}, "notes": ["In a magnet one shift for all transitions is crude, and those within an ion's own shell, which colour many such crystals, are missing. r²SCAN+U misplaces the f levels of Gd, so the transitions from or to them are unreliable.", "The onsets share the error of HSE06's gap. In our tests on 44 magnetic insulators of 3d metals, HSE06 missed the measured gap, mostly an edge of absorption, by 0.7 eV on average, and was usually too wide.", "The remaining notes are on the crystal's structure and ground state.", "Nearly all the compounds of Ra from which the hull is built are copies of like elements' compounds, so a missing competing phase is likelier than usual.", "In our tests on oxides, the gap in r²SCAN with a U missed measured ones by 0.5 eV on average, and was about as often too wide as too narrow.", "r²SCAN+U can choose the wrong magnetic order, or give one to a crystal that really has none."], "caution": "Some of these results are doubtful; see the notes after them.", "values": {"refractive_index_at_long_wavelengths": 2.6, "electronic_permittivity": 6.97, "refractive_index_at_589_nm": 1.74, "refractive_index_at_589_nm_by_polarisation": {"across c": 2.36, "along c": 0.5}, "birefringence_at_long_wavelengths": 1.015, "birefringence_at_589_nm": 1.879, "abbe_number": null, "onset_of_direct_absorption_at_1_per_μm_eV": 1.52, "onset_above_band_gap_eV": 0.03, "onset_of_direct_absorption_at_10_per_μm_eV": 1.56, "direct_absorption_at_589_nm_per_μm": 24, "efficiency_of_an_ideal_solar_cell_0.5_μm_thick_by_direct_absorption_percent": 30.4}, "structure": {"cell": {"a": 3.974, "c": 7.57}, "sites": [["Ra", "1a", 0, 0, 0], ["Gd", "1b", 0, 0, 0.5], ["Fe", "2h", 0.5, 0.5, 0.2713], ["O", "1c", 0.5, 0.5, 0], ["O", "4i", 0, 0.5, 0.3108]], "relaxed_in": "r²SCAN+U (U = 2.5 eV on Fe)", "starting_structure": "a guess, made by putting other elements into another crystal's structure, with its cell estimated from like compounds, by learned potentials and a fit to DFT's volumes"}, "ground_state": {"method": "r²SCAN+U", "program": "dft", "energy_above_hull_meV_per_atom": 24, "magnetic_order": "antiferromagnetic", "kind_of_order_is_decided_in_this_method": false}, "notes_on_the_results": {"notes": ["Every transition is moved up by 0.60 eV, which makes the least direct gap 1.52 eV, as in HSE06. The band gap in HSE06 is 1.49 eV, and without phonons nothing is absorbed between the two.", "The transition across r²SCAN+U's least direct gap is weak: its Kane energy 2|p|²/m is 0.74 eV, as a mean over polarisations (0.00 across c and 2.2 along c). The first transition at that point whose mean Kane energy is 1 eV or more lies 3.02 eV higher. But absorption is strong just above that gap, so the transition across the least direct gap doesn't describe the edge.", "Some polarisation reaches 1 per μm at 1.52 eV, and at 1.69 eV all of them do, a spread of 0.16 eV. By axis, it is first reached at 1.65 eV across c and 1.52 eV along c.", "Up to 9 eV, the mean ε₂, smoothed by 0.1 eV, has 5 peaks, of which the lowest in energy and the most prominent are 15 at 1.7 eV, 1.1 at 2.5 eV, 6.0 at 5.2 eV and 3.0 at 6.9 eV.", "Light of 589 nm lies above the direct gap, so the index there is the real part of a complex one, which we haven't tested and which can change fast with the wavelength. The mean index doesn't rise from 656 nm to 486, where it is 2.05 and 1.51, so it has no Abbe number.", "The mean indices, the absorption, its onsets and the efficiency are from n and k averaged over the three principal polarisations, whose permittivities are the eigenvalues of the complex tensor. The electronic permittivity is the mean of those eigenvalues in the static limit, and so needn't be the mean index squared. At 589 nm the three polarisations have indices of 0.50, 2.34 and 2.38, and coefficients 4πk/λ of 70, 0.18 and 0.10 per μm. The calculated state has less symmetry than the space group, so the principal polarisations aren't those that the space group singles out, and this spectrum is that of one domain. A figure across c is from ε averaged over that plane. The onsets that are given for single polarisations are for linear ones, which needn't be these. Where the polarisations differ much, a real film or powder can be far from their mean, depending on its grains' size and orientation. For the first polarisation, ε₁ is negative, and a flat face would reflect 85% of the light, so the coefficient says how fast light dies away inside the crystal, and not how much of a beam is absorbed. Strong transitions at lower photon energies push at least one polarisation's ε₁ near or below zero there. Local fields and those transitions' lifetimes would move and weaken that resonance, so the values at this wavelength are only rough.", "Sunlight (AM1.5G) offers 29.3 mA/cm² above the band gap of 1.49 eV, of which a film 500 nm thick on a mirror, with no reflection at its front, absorbs 27.6. With only the radiative loss of a perfect absorber with that gap, a film's efficiency would be 30.4%.", "The order of its spins splits polarisations that the given structure makes alike, so the spread of the onsets is unsure, and the birefringence may owe something to that order.", "The remaining notes are on the crystal's structure and ground state.", "The lowest calculated mixture of competing phases rests on the fitted energy of Fe, with which that metal's compounds are usually off by 0.1 eV for each of its atoms, and seldom by over 0.3. Alloys and other metal-rich compounds of Fe are left out in r²SCAN+U, and one of them might lower the mixture."]}, "run_times": {"this_property": ["HSE06 single point with band energies (18 atoms, 32 k-points, bands at 8 k-points, spin-polarised): 62 s on 32 vCPUs (Intel Xeon).", "r²SCAN+U single point with independent-particle optics, 2 runs (18 atoms, 200 k-points, spin-polarised): 49 s (1 k-point for the optics, 78 empty bands) and 29 min (107 empty bands, k·p interpolation between the k-points) on 16 vCPUs (Intel Xeon).", "Together these used 8.4 vCPU-hours."]}}